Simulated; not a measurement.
{"film": "amorphous In–Ga oxide (In:Ga = 1:1)", "defect": "one added H", "method": "Plane-wave PAW DFT in VASP 6.6.1, with the potentials In_d, Ga_d_GW, Zn, O and H, at 450 eV, in a periodic amorphous cell of about 72 metal atoms, made self-consistent at the one k-point (¼, ¼, ¼). Each run begins with a rough one in PBEsol, which in a charged cell gives a BRMIX warning, as it starts from neutral atoms. Every run is a single point at a structure that r²SCAN relaxed in our DFT code, in a cell that a learned potential had quenched. A defect's structure is a minimum from a search about one site. It needn't be the lowest there, nor its charge the stable one. The cell has one defect for about 100 O, and a uniform background cancels any charge. Its O are matched to the perfect film's by the least movement, which also names any vacant site, and a distance from the defect is from the nearest of that site and its H. r²SCAN and LAK are meta-GGAs, and HSE06 is a screened hybrid. A shift is a core electron's binding energy, as XPS sees it, less its element's mean in the perfect cell. An initial-state shift has no hole, and is that of the depth of r²SCAN's 1s level, for the metals too. A shift with the hole comes from the cost in total energy of taking an electron from one atom's O 1s, In 3d, Ga 2p or Zn 2p shell and out of the cell, while the valence electrons relax, without spin, and the atoms and the other core electrons are held. That cost less the 1s level's depth is set against its mean over eight O, or two atoms of that metal, drawn at random from the perfect cell, and the difference is added to the initial-state shift. A defect's cell is aligned with the perfect one on the levels of the half of the atoms that lie furthest from the defect. The atoms described are any hydroxyl's O, the nearest metal to any H on metal and, where electrons are trapped, the nearby metal or pair of metals whose spheres gain most s electrons in r²SCAN. Beside an H, those must also match the metals that hold the electrons in our DFT code. If that leaves no O or no metal, the most changed one is added, which is that within 4 Å whose 1s level the defect moves most, up or down. In, Ga and Zn count as bonded to O within 2.65, 2.35 and 2.5 Å, and to H within 2.45, 2.2 and 2.25, and H to O within 1.3.", "film's_making": "The film is modelled by 8 cubic, periodic and stoichiometric cells of 180 atoms, with no surface and no hydrogen of their own. A learned potential cooled each from a melt, at 10 K/ps from 1,900 to 700 K, at no pressure. r²SCAN relaxed the cells to zero pressure, though a cube keeps a shear stress of about 1 GPa, and aged them: it put a vacancy (neutral, and +2) or a proton at each O, or a hydride beside each metal atom, relaxed, undid that and relaxed again, and kept any form that was over 0.04 eV lower with no O–O or metal–metal bond. A wider search can still find lower ones. A sputtered or ALD film isn't made so, and its structure may differ.", "known_errors": "An initial-state shift can have the wrong sign beside a defect: in our first 450 or so defects, r²SCAN's hole added 0.4 to 1.0 eV at a hydroxyl, and took 0.3 to 1.0 eV from a metal with trapped electrons, 0.2 ± 0.1 from a hydride's metal and 0.1 ± 0.2 from an O beside a vacancy. Beside a charged defect that was alone, with no free carriers, the shifts would be roughly 0.2 eV higher for each positive charge and lower for each negative one, which can be 100% of them, and that isn't added. The few drawn atoms leave the zero of the shifts with a hole unsure by about 0.04 eV, or 8% of a shift of 0.5 eV. In five defects' cells, a cutoff of 600 eV or four k-points moved r²SCAN's shifts by at most 0.01 eV, or 2% of their mean size. Between gases, such shifts were within about 5% of those of PySCF with all electrons, though each metal had only two or three gases. No larger cell was tried, and no second code has repeated a film.", "lab_check": "Against hydroxyls' measured O 1s shifts in eight crystalline hydroxides and oxyhydroxides, r²SCAN's were 14% (0.16 eV) off on average, mostly too small, which passes our bar of 25%. LAK's and HSE06's were 12% off. In amorphous InGaZnO₄, ZnGa₂O₄ and ZnAl₂O₄, seven separations of O 1s from a metal's line, less the same in that metal's own oxide, were 92% (0.23 eV) off in r²SCAN, which misses that bar, though the sources themselves scatter by 0.1 to 0.3 eV. The shifts of metal–metal bonds in GaSe and InSe had the right sign and were 33% too small, but are too few for a test. No shift at a vacancy or a hydride was checked.", "series": "XPS shifts: added H atoms in amorphous In–Ga oxide (In:Ga = 1:1)", "cell": {"name": "cell 7, site 87", "atoms_with_no_defect": "In36 Ga36 O108", "side_Å": 13.26, "film's_density_g/cm³": 6.02}, "charge": "−1", "hydrogen_is": "a hydroxyl", "atoms_within_4_Å_of_the_defect_or_described_below,_by_their_numbers_in_this_cell,_xyz_in_Å": "H 180: 0.00 0.00 0.00; O 87: -0.79 -0.05 -0.58; O 76: 0.98 0.11 1.47; Ga 46: -0.17 -1.47 1.82; Ga 43: -1.07 1.79 -1.33; O 122: -1.03 2.21 0.57; In 1: -0.63 -1.90 -1.63; O 147: 1.40 -1.45 -1.61; Ga 67: 0.30 1.88 1.81; O 83: -1.01 -2.51 0.41; O 73: -1.82 -0.52 2.13; In 10: 2.04 0.64 -1.89; In 11: -2.65 0.76 0.78; O 108: 0.15 1.36 -2.61; O 166: 1.60 -2.32 1.68; Ga 66: 2.77 -0.86 1.65; O 141: -2.91 1.13 -1.38; Ga 50: 2.75 -2.54 -1.03; O 136: 3.67 -1.38 0.06; O 178: -2.52 -1.64 -2.53; O 82: -0.15 1.67 3.60; Ga 49: 3.77 1.59 -0.04", "about_this_form": ["Its H is bonded as at charge +1, and metals nearby trap the two further electrons. Except in Ga-rich films with no In, such forms nearly always lie over their site's form at +1 in HSE06, even with the Fermi level at the conduction edge.", "The film doesn't go back once this defect is undone, so its changes include a lasting rearrangement."], "atoms": [{"line": "O 1s of atom 87", "is": "a hydroxyl's O", "neighbours_(and_how_many_O_each_metal_has)": "Ga at 2.01 Å (5 O), In at 2.13 Å (5 O), In at 2.44 Å (6 O); H at 0.982 Å", "from_the_defect_Å": 0.98, "in_the_perfect_film": "Ga at 1.82 Å (4 O), In at 2.03 Å (5 O), Ga at 2.11 Å (5 O)", "moved_from_there_Å": 3.74, "initial-state_shift_in_r²SCAN_eV": 0.23, "of_which_the_change_from_the_perfect_film_eV": 0.46, "shift_with_the_hole_eV": {"r²SCAN": 0.85, "LAK": 0.97, "HSE06": 0.85}}, {"line": "In 3d of atom 10", "is": "a metal with a share of the trapped electrons", "neighbours": "O at 2.15, 2.18, 2.20 and 2.47 Å; nearest metal Ga at 2.70 Å", "from_the_defect_Å": 2.86, "in_the_perfect_film": "O at 2.03, 2.08, 2.11, 2.13 and 2.32 Å; nearest metal Ga at 3.02 Å", "moved_from_there_Å": 0.31, "s_electrons_gained_in_r²SCAN": 0.12, "initial-state_shift_in_r²SCAN_eV": 0.43, "of_which_the_change_from_the_perfect_film_eV": 0.25, "shift_with_the_hole_eV": {"r²SCAN": -0.07, "LAK": -0.05, "HSE06": -0.11}}, {"line": "Ga 2p of atom 49", "is": "a metal with a share of the trapped electrons", "neighbours": "O at 1.88, 1.90 and 1.95 Å; nearest metal In at 2.70 Å", "from_the_defect_Å": 4.09, "in_the_perfect_film": "O at 1.82, 1.83, 1.86 and 1.88 Å; nearest metal Ga at 2.78 Å", "moved_from_there_Å": 0.4, "s_electrons_gained_in_r²SCAN": 0.07, "initial-state_shift_in_r²SCAN_eV": 0.28, "of_which_the_change_from_the_perfect_film_eV": 0.34, "shift_with_the_hole_eV": {"r²SCAN": -0.18, "LAK": -0.23, "HSE06": -0.19}}], "other_atoms_within_4_Å": {"columns": "the atom (and its neighbours), its distance from the defect in Å, its initial-state shift in r²SCAN, and the change in that from the perfect film, in eV", "rows": ["O 76 (Ga3) 1.77 0.16 0.14", "Ga 46 (5 O) 2.35 -0.27 -0.05", "Ga 43 (5 O, was 4 O) 2.48 -0.20 -0.19", "O 122 (InGa2) 2.50 -0.09 -0.24", "In 1 (5 O, was 4 O) 2.58 0.17 -0.57", "O 147 (In2Ga) 2.58 -0.07 -0.61", "Ga 67 (4 O) 2.62 0.20 0.20", "O 83 (InGa2) 2.74 0.06 -0.42", "O 73 (In2Ga) 2.85 -0.61 -0.07", "In 11 (6 O, was 5 O) 2.86 -0.15 -0.03", "O 108 (In2Ga) 2.94 -0.30 -0.54", "O 166 (Ga3) 3.28 -0.08 0.10", "Ga 66 (5 O) 3.34 0.03 0.14", "O 141 (InGa3, was InGa2) 3.41 0.10 0.09", "Ga 50 (4 O) 3.88 0.01 -0.30", "O 136 (InGa2) 3.92 -0.20 -0.11", "O 178 (InGa2) 3.93 0.16 0.01", "O 82 (In2Ga) 3.97 -0.06 0.21"]}, "initial-state_shifts_in_r²SCAN_of_the_cell's_107_O_other_than_a_hydroxyl's": {"mean_change_from_the_perfect_film_of_the_11_within_4_Å_eV": -0.13, "greatest_eV": {"here": 1.06, "at_the_same_sites_in_the_perfect_film": 1.09}, "number_over_+0.8_eV": {"here": 1, "at_the_same_sites_in_the_perfect_film": 2}}, "rough_addition_to_the_shifts_beside_the_defect_if_it_were_alone,_with_no_background_or_free_carriers,_as_a_point_charge_in_the_film's_calculated_static_permittivity_eV": -0.2, "mean_seconds_for_one_hole_on_16_vCPUs,_with_the_last_two_starting_from_r²SCAN's_orbitals": {"the start in PBEsol": 332, "r²SCAN": 498, "LAK": 703, "HSE06": 3416}, "run_times": ["r²SCAN ground state, with core levels and field gradients, in VASP, 2 runs (180 to 181 atoms): 527 to 663 s each on 16 vCPUs (AMD EPYC).", "single points with a core hole in r²SCAN, then LAK, then HSE06, in VASP, 3 runs (181 atoms): 4,383 to 5,308 s each on 16 vCPUs (AMD EPYC).", "LAK ground state, with core levels and field gradients, in VASP (181 atoms): 1,461 s on 16 vCPUs (Intel Xeon).", "HSE06 ground state, with core levels and field gradients, in VASP (181 atoms): 4,464 s on 16 vCPUs (AMD EPYC)."]}